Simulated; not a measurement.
{"material": "amorphous Y₄₀Sc₂₉La₁₇Zr₁₄ oxide", "family": "amorphous high-κ oxides", "design": {"base": "Y", "second": "Zr", "second_percent": 14, "third": "Sc", "third_percent": 29, "fourth": "La", "fourth_percent": 17, "nitrogen": 0}, "nominal_atomic_percent": {"La": 6.61, "O": 61.09, "Sc": 11.28, "Y": 15.56, "Zr": 5.45}, "method": "One cell of this glass, which learned potentials quenched from the melt and DFT then relaxed. One cell's values scatter about the glass's. Springs kept the hot anions from pairing. So fast a quench leaves more disorder than a real glass has, and the composition may really crystallise or unmix. VASP then calculated the cells in r²SCAN+rVV10 at one k-point, without spin. A cell counts as relaxed if no force is over 0.15 eV/Å. A learned potential proposes how the ions follow a strain or a field, and directions in which it slides are pinned. That can leave one cell's modulus a fifth too high. The moduli are Voigt's averages, an upper bound. Neighbours are counted within 1.32 times the cation's usual distance to its three nearest anions, and their means are over the cations. The mean bond length averages each kind of bond's median. The formation energy is from the elements' crystals and molecules, whose runs had their own cutoff and k-meshes, with no correction. The electrons' responses are plain r²SCAN's. The spectrum is of independent electrons on a finer mesh, with the empty bands raised by HSE06's shift. Tauc's line is fitted where α is 30,000 to 200,000 per cm, and no gap is given where it ends well below the cells' lowest transitions. The index is at 633 nm, from ε∞ in a finite field, with that spectrum's dispersion.", "check_against_measurements": {"summary": "Against measurements on dense films and bulk glasses of oxides and oxynitrides, this method's mean error, and its root-mean-square error in a change, were: density 1% low and 5% (45 cases); Young's modulus 18% low and 21% (29 cases); index 1% high and 3% (34 cases); dielectric constant κ 3% low and 37% (76 cases); Tauc gap 13% low and 23% (31 cases, and 1 with no value). Over amorphous materials of all sorts, they were 1% high and 2% for 50 bond lengths, and 1% high and 13% for 53 coordination numbers. No formation energy or thermal conductivity was compared.", "properties": {"density": {"bar": "met", "least_change_taken_as_resolved": "12%"}, "Young's modulus": {"bar": "missed, with an error in a change of 21% (23% among films), against a bar of 11% and 64% for predicting no change", "least_change_taken_as_resolved": "26%"}, "refractive index": {"bar": "missed, with an error in a change of 4.1% among films, against a bar of 3.5% and 19% for predicting no change", "least_change_taken_as_resolved": "7%"}, "dielectric constant κ": {"bar": "missed, with an error in a change of 37% (45% among films), against a bar of 15% and 90% for predicting no change", "least_change_taken_as_resolved": "57%"}, "Tauc gap": {"bar": "missed, with an error in a change of 23%, against a bar of 9% and 39% for predicting no change", "least_change_taken_as_resolved": "26%"}, "mean bond length": {"bar": "missed, with an error in a change of 2.7% among films, against a bar of 2% and 22% for predicting no change", "least_change_taken_as_resolved": "4%"}, "mean coordination number": {"bar": "missed, with an error in a change of 13% (15% among films), against a bar of 10% and 69% for predicting no change", "least_change_taken_as_resolved": "17%"}}}, "atoms_in_the_cell": {"La": 7, "O": 61, "Sc": 12, "Y": 15, "Zr": 5}, "density_g_per_cm3": 5.093, "youngs_modulus_gpa": 131.413, "mean_coordination": 6.179, "mean_bond_length_angstrom": 2.256, "formation_energy_ev_per_atom": -3.806, "static_dielectric_constant": 20.339, "refractive_index": 2.055, "tauc_gap_ev": 5.377, "bulk_modulus_gpa": 114.092, "shear_modulus_gpa": 50.233, "electronic_dielectric_constant": 4.097, "hse06_gap_between_levels_at_gamma_ev": 5.287, "failures": [], "structure_from_the_learned_potential": {"cubic_cell_side_angstrom": 11.188, "positions_angstrom": {"La": [[3.3, 10.929, 2.882], [7.122, 10.357, 8.061], [0.909, 6.591, 10.344], [7.032, 5.777, 5.496], [8.647, 1.188, 11.05], [6.997, 2.97, 8.079], [3.749, 0.908, 8.011]], "O": [[0.163, 5.976, 3.839], [1.674, 0.835, 4.488], [1.304, 0.322, 1.645], [10.011, 6.5, 6.421], [7.794, 3.616, 10.284], [8.678, 10.391, 9.994], [10.594, 5.078, 9.307], [3.438, 10.509, 9.644], [6.136, 3.847, 3.771], [8.199, 4.939, 1.462], [3.365, 3.766, 3.908], [0.874, 7.95, 8.325], [1.817, 3.106, 0.827], [2.665, 9.219, 4.367], [2.607, 10.386, 6.941], [8.471, 1.262, 7.823], [1.917, 8.36, 1.208], [6.386, 8.969, 9.97], [3.183, 2.8, 6.54], [4.947, 1.281, 3.781], [5.738, 1.418, 6.339], [5.919, 0.831, 9.36], [9.728, 11.034, 1.523], [6.863, 6.557, 7.578], [8.003, 10.572, 5.819], [7.578, 6.574, 10.25], [2.321, 4.886, 8.846], [5.536, 6.565, 1.545], [1.203, 4.736, 6.408], [0.577, 10.857, 10.197], [8.496, 4.325, 6.96], [10.752, 2.348, 10.203], [0.453, 8.406, 5.435], [4.265, 0.973, 1.019], [0.425, 3.27, 3.787], [4.978, 4.061, 1.137], [8.281, 8.001, 4.149], [8.845, 8.519, 7.988], [5.284, 5.096, 9.737], [10.705, 10.573, 6.857], [3.858, 7.607, 10.08], [8.1, 8.341, 1.537], [5.254, 4.4, 6.467], [11.132, 2.377, 6.48], [7.16, 10.537, 2.944], [5.306, 9.67, 4.595], [10.63, 8.502, 2.54], [8.713, 4.974, 4.004], [10.296, 10.73, 4.281], [5.27, 6.882, 4.356], [4.608, 9.216, 1.544], [9.742, 2.653, 1.7], [2.345, 2.222, 9.402], [4.974, 8.614, 7.472], [2.943, 6.923, 6.576], [10.324, 8.225, 10.617], [2.993, 6.383, 2.806], [8.965, 2.133, 4.432], [7.133, 2.077, 1.619], [11.006, 5.621, 1.096], [2.619, 5.676, 0.406]], "Sc": [[1.288, 1.433, 10.976], [4.671, 5.326, 3.032], [9.529, 0.92, 6.155], [1.621, 2.697, 5.245], [5.746, 7.208, 9.063], [5.257, 2.29, 2.027], [3.198, 4.95, 7.069], [6.429, 0.046, 4.696], [1.17, 10.331, 5.589], [0.837, 6.839, 6.599], [4.21, 8.311, 5.552], [8.247, 8.487, 10.762]], "Y": [[9.847, 4.14, 0.036], [5.063, 10.575, 10.917], [9.489, 8.738, 5.888], [2.976, 8.789, 8.425], [9.494, 6.54, 2.575], [8.892, 6.222, 8.294], [0.261, 9.716, 0.802], [10.583, 9.703, 8.859], [6.228, 8.412, 2.876], [3.391, 3.95, 10.61], [1.32, 7.761, 3.423], [10.291, 4.405, 5.385], [0.604, 3.363, 8.418], [10.998, 1.278, 3.002], [1.491, 4.642, 2.363]], "Zr": [[9.02, 9.812, 2.95], [8.203, 3.261, 2.925], [4.817, 2.878, 5.177], [3.685, 7.406, 0.894], [6.604, 5.026, 0.092]]}}, "structure_relaxed_by_dft": {"cubic_cell_side_angstrom": 11.173, "positions_angstrom": {"La": [[3.306, 10.907, 2.892], [7.1, 10.349, 8.047], [0.921, 6.577, 10.334], [7.032, 5.768, 5.48], [8.655, 1.208, 10.964], [6.946, 3.004, 8.087], [3.758, 0.894, 8.007]], "O": [[0.165, 5.98, 3.854], [1.671, 0.842, 4.479], [1.311, 0.291, 1.648], [9.995, 6.493, 6.419], [7.821, 3.617, 10.255], [8.652, 10.367, 9.983], [10.59, 5.062, 9.299], [3.475, 10.474, 9.648], [6.128, 3.835, 3.759], [8.187, 4.938, 1.453], [3.348, 3.778, 3.918], [0.874, 7.948, 8.315], [1.776, 3.097, 0.829], [2.651, 9.198, 4.373], [2.568, 10.389, 6.961], [8.458, 1.269, 7.85], [1.884, 8.313, 1.158], [6.36, 8.95, 9.959], [3.181, 2.792, 6.543], [4.943, 1.291, 3.776], [5.732, 1.415, 6.343], [5.919, 0.861, 9.367], [9.714, 11.039, 1.518], [6.855, 6.554, 7.563], [7.988, 10.562, 5.804], [7.534, 6.558, 10.229], [2.319, 4.87, 8.844], [5.535, 6.556, 1.522], [1.222, 4.726, 6.391], [0.575, 10.837, 10.176], [8.487, 4.316, 6.957], [10.759, 2.332, 10.202], [0.453, 8.392, 5.431], [4.228, 0.999, 1.009], [0.414, 3.276, 3.79], [4.964, 4.067, 1.146], [8.249, 7.986, 4.143], [8.823, 8.506, 7.984], [5.307, 4.971, 9.679], [10.676, 10.565, 6.841], [3.841, 7.526, 10.037], [8.086, 8.349, 1.529], [5.255, 4.393, 6.469], [11.11, 2.385, 6.47], [7.133, 10.537, 2.934], [5.279, 9.676, 4.574], [10.604, 8.506, 2.543], [8.712, 4.96, 3.989], [10.293, 10.714, 4.273], [5.262, 6.877, 4.343], [4.585, 9.205, 1.542], [9.741, 2.663, 1.711], [2.368, 2.203, 9.398], [4.976, 8.647, 7.453], [2.951, 6.92, 6.584], [10.299, 8.204, 10.592], [3.004, 6.397, 2.802], [8.925, 2.111, 4.425], [7.122, 2.08, 1.573], [10.998, 5.631, 1.115], [2.628, 5.646, 0.429]], "Sc": [[1.322, 1.406, 10.966], [4.668, 5.325, 3.019], [9.497, 0.947, 6.168], [1.619, 2.705, 5.237], [5.741, 7.191, 9.048], [5.256, 2.291, 2.019], [3.203, 4.941, 7.072], [6.418, 0.062, 4.69], [1.158, 10.327, 5.575], [0.845, 6.834, 6.595], [4.208, 8.297, 5.53], [8.228, 8.461, 10.735]], "Y": [[9.863, 4.133, 0.053], [5.091, 10.591, 10.928], [9.471, 8.721, 5.879], [2.98, 8.777, 8.411], [9.475, 6.539, 2.573], [8.879, 6.192, 8.29], [0.242, 9.693, 0.794], [10.568, 9.687, 8.837], [6.227, 8.402, 2.874], [3.394, 3.93, 10.602], [1.312, 7.752, 3.403], [10.28, 4.408, 5.386], [0.609, 3.347, 8.415], [10.992, 1.274, 2.996], [1.488, 4.639, 2.366]], "Zr": [[9.0, 9.823, 2.941], [8.191, 3.249, 2.915], [4.805, 2.878, 5.172], [3.684, 7.396, 0.885], [6.597, 4.999, 0.097]]}}, "run_times": ["melt and quench on the learned potential PET-MAD-S 1.6 (with VASP's single points, to correct its pressure), 6 runs (98 to 103 atoms): 8,145 to 11,873 s each on 4 vCPUs (AMD EPYC).", "r²SCAN+rVV10 relaxation in VASP, 6 runs (98 to 103 atoms): 359 to 1,329 s each on 16 vCPUs (AMD EPYC, Intel Xeon).", "r²SCAN response to a field in VASP, 4 runs (98 to 103 atoms): 2,494 to 3,996 s each on 16 vCPUs (AMD EPYC, Intel Xeon).", "r²SCAN+rVV10 force constants in VASP, 4 runs (98 to 103 atoms): 681 to 1,129 s each on 16 vCPUs (AMD EPYC).", "r²SCAN+rVV10 elastic constants in VASP, 6 runs (98 to 103 atoms): 1,242 to 2,052 s each on 16 vCPUs (AMD EPYC).", "HSE06 levels in VASP, 4 runs (98 to 103 atoms): 487 to 690 s each on 16 vCPUs (AMD EPYC).", "r²SCAN optical spectrum in VASP, 4 runs (98 to 103 atoms): 943 to 1,563 s each on 16 vCPUs (AMD EPYC, Intel Xeon)."]}